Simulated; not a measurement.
{"formula": "La2Pd4InGe3", "space_group": "P-4m2", "property": "Bader charges", "method": {"name": "r²SCAN, with Bader's analysis of the density", "program": "our DFT code", "known_error": "In our tests on over 100 crystals, our DFT code's and VASP's mean charges of an element differed by 0.01 e in the median, and by about 0.3 e at most, in perchlorates, where our DFT code's match a calculation with all the electrons."}, "notes": ["Sites are numbered by element in the order of the structure's list, and are given only where an element's atoms differ by 0.05 e or more.", "A Bader charge is not an oxidation state: in a salt it's usually smaller, and in an alloy it also counts how the atoms share the space.", "Our own script averages the atoms' charges, and gives any maximum of the density on a bond between two like atoms of a non-metal or metalloid to those atoms.", "Electrons between the atoms, as in an electride, count as an atom's unless the density has a maximum there."], "structure": {"cell": {"a": 4.36, "c": 10.627}, "sites": [["La", "2g", 0, 0.5, 0.2418], ["Pd", "1a", 0, 0, 0], ["Pd", "1b", 0.5, 0.5, 0], ["Pd", "2g", 0, 0.5, 0.6439], ["In", "1c", 0.5, 0.5, 0.5], ["Ge", "1d", 0, 0, 0.5], ["Ge", "2g", 0, 0.5, 0.8767]], "relaxed_in": "r²SCAN", "starting_structure": "a calculated one from the Alexandria database"}, "values": {"mean_charges_e": {"La": 1.62, "Pd": -0.78, "In": 0.33, "Ge": -0.15}, "charges_of_unlike_sites_e": {"Pd1": -0.62, "Pd2": -0.62, "Pd3": -0.94, "Ge1": -0.25, "Ge2": -0.1}, "mean_basin_volumes_Å3": {"La": 22.0, "Pd": 20.8, "In": 19.3, "Ge": 18.5}}, "ground_state": {"method": "r²SCAN", "program": "our DFT code", "energy_above_hull_meV_per_atom": 13, "magnetic_order": "none"}, "run_times": {"this_property": ["Our DFT code, r²SCAN single point with Bader charges (10 atoms, 432 k-points): 40 s on 4 vCPUs (AMD EPYC)."]}}